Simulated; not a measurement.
{"formula": "TaON", "space_group": "I4_1md", "property": "relaxed structure and formation energy", "method": {"name": "r²SCAN", "program": "dft", "known_error": "On oxides and halides in our tests, it missed measured formation enthalpies by 0.07 eV per atom and volumes by 1% on average. Its competing phases and elements may have used one too. Put on one zero, their energies agreed within 0.13 meV per atom in nine of ten, but about one magnetic run in fifty ended in another state."}, "notes": ["A learned potential took the relaxation's first steps, and DFT finished it. No distortion of lower symmetry was looked for, except any that an order of spins or orbitals brings, so the crystal may be unstable against one.", "The values with spin–orbit coupling rest on a further run, with no atom moved. All the others leave it out.", "The hull is built from a list of measured and predicted phases of these elements, in the same method. Most of those were relaxed by a learned potential and then loosely by DFT, which in a few left the potential's cell as it was.", "In our tests the cohesive energies of 22 transition metals missed by 0.4 eV per atom on average, and a compound carries its elements' errors in proportion.", "The formation energy is relative to bcc Ta, O₂ molecules and N₂ molecules.", "The gap in r²SCAN is typically 20 to 30% too narrow, by our tests."], "caution": "Some of these results are doubtful; see the notes after them.", "structure": {"cell": {"a": 3.907, "c": 10.279}, "sites": [["Ta", "4a", 0, 0, 0], ["O", "4a", 0, 0, 0.2279], ["N", "4a", 0, 0, 0.8112]], "relaxed_in": "r²SCAN", "before_relaxation": {"source": "a calculated one from the Alexandria database", "space_group": "I4_1md", "cell": {"a": 3.937, "c": 10.389}, "sites": [["Ta", "4a", 0, 0, 0], ["O", "4a", 0, 0, 0.2303], ["N", "4a", 0, 0, 0.8122]]}}, "values": {"formation_energy_eV_per_atom": -2.106, "energy_above_hull_meV_per_atom": 74, "cohesive_energy_eV_per_atom": 7.3, "band_gap_eV": 1.95, "gap_is_direct": false, "least_direct_gap_eV": 2.34, "density_g_per_cm3": 8.93, "volume_Å3_per_atom": 13.08, "magnetic_order": "none", "formation_energy_with_spin_orbit_eV_per_atom": -2.1, "band_gap_with_spin_orbit_eV": 1.94, "least_direct_gap_with_spin_orbit_eV": 2.3, "dimensions_of_bonding": 3, "is_polar": true, "nearest_neighbours_Å": {"Ta–N": 1.94, "Ta–O": 1.97}, "neighbours": {"Ta": "3 N (1 at 1.94 and 2 at 2.05 Å) and 3 O (2 at 1.97 and 1 at 2.34 Å)", "O": "3 Ta (2 at 1.97 and 1 at 2.34 Å, the nearest two 167° apart)", "N": "3 Ta (1 at 1.94 and 2 at 2.05 Å)"}, "shortest_distances_of_other_pairs_Å": {"Ta–Ta": 3.23}, "lowest_mixture_of_other_formulas": [{"formula": "Ta3O6N", "space_group": "Cm", "share_of_atoms": 0.556, "formation_energy_eV_per_atom": -2.808, "structure_is_from": "the Materials Project"}, {"formula": "Ta3N5", "space_group": "Cmcm", "share_of_atoms": 0.444, "formation_energy_eV_per_atom": -1.274, "structure_is_from": "the Materials Project"}], "energy_above_that_mixture_meV_per_atom": 21}, "measured": ["Measured on TaON (P21/c): band gap 2.5 eV.", "Measured on TaNO (C2/m): smallest direct gap 2.59 eV (powder, optical).", "Measured on TaNO (P21/c): volume 10.66 Å³/atom (diffraction).", "Measured on TaNO (P21/c): volume 10.76 Å³/atom (diffraction)."], "notes_on_the_results": {"notes": ["Through its 3 O and 3 N, Ta shares edges with 4 Ta, and corners with 4 Ta (Ta–O/N–Ta 144 to 167°).", "The crystal lies 74 meV per atom above another structure of this formula, a measured one (COD 1525454) in space group P2_1/c. That structure has a formation energy of −2.179 eV per atom and 10.7 Å³ per atom, and is listed with 12 atoms in its primitive cell. On its own mesh of k-points, that structure's gap is 2.4 eV in r²SCAN.", "No moments survive from a start with parallel spins.", "The band gap is indirect, from the zone-boundary point k = (0, 0, 1) to Γ. The least direct gap lies at a point near k = (0, 0, 0.63). Here k is in the reciprocal axes of the conventional cell."]}, "run_times": {"relaxation_and_ground_state": ["The learned potential PET-MAD, first guess at the structure, which DFT may not use (6 atoms): 12 s on 4 vCPUs (AMD EPYC).", "r²SCAN single point, 3 runs (6 atoms): from 6 s (75 k-points) to 10 s (512 k-points) on 4 vCPUs (AMD EPYC), summing to 23 s.", "r²SCAN relaxation (6 atoms, 128 k-points, 7 steps): 9 s on 4 vCPUs (AMD EPYC).", "r²SCAN single point with band energies, 3 runs (6 atoms, 128 k-points): from 7 s (bands at 13 k-points) to 13 s (bands at 87 k-points) on 4 vCPUs (AMD EPYC), summing to 27 s.", "r²SCAN+SOC single point with band energies (6 atoms, 75 k-points, bands at 11 k-points): 9 s on 4 vCPUs (AMD EPYC).", "Together these used 5.3 vCPU-minutes."]}}